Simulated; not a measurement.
{"material": "amorphous SiO₂/largely crystalline HfO₂ with an oxide layer of 75% Pb and 25% Th", "family": "dipole layers between amorphous silica and largely crystalline hafnia", "design": {"dopant": "Pb", "codopant": "Th", "share": 25}, "added_cations_1e14_per_cm2": {"Pb": 5.44, "Th": 1.81}, "method": "Learned potentials made this structure. NEP89 quenched the two films, and PET-MAD relaxed them, and then, with every mass set to 25 u, melted the middle of the stack at 5000 K, held it at 3200 K for 4.5 ps, cooled it to 1400 K in 9 ps and then to 100 K, and relaxed it. r²SCAN at 500 eV (PAW, Γ point, dipole correction) then relaxed it for up to 12 steps, towards 0.12 eV/Å. Atoms tagged 0 stayed where the potentials put them, and those tagged 2 moved as one body. The undoped stacks' and crystalline oxides' values were calculated beforehand in the DFT code, with the same PAW files. A threshold shift is the vacuum step of a blank, which is the same stack with a layer of HfO₂, less this stack's.", "check_against_measurements": "This method missed its check: for six elements, differences between mean shifts were 0.32 V off, where 0.25 was allowed and predicting no change gives 0.44. That supports a large change's direction, and not its size. The other quantities are unchecked. No measured shift was compared for Pb. No measured shift was compared for Th.", "limits": "There is no silicon channel, gate metal or fixed charge, and the layer was put at the interface by hand. The potentials have no explicit long-range electrostatics. PET-MAD's energies favour large dipoles more than r²SCAN's do, so it probably exaggerates differences between layers. The slab's free faces can set its gap. The melt's height is fixed by an assumed volume for each oxide, which the added thickness mostly repeats.", "note": "This is one small glass. Its step scatters from glass to glass by 0.6 to 1.2 V, depending on the layer, so only the mean of many is a prediction. A state's shares are as the DFT code divides it among the atoms, and another division would give other shares.", "zero_of_the_shifts": "The blank only adds HfO₂ to HfO₂, which should shift nothing, yet its vacuum step lies 0.26 ± 0.05 V from that of the stack with no layer, for an unknown cause. So the zero of these shifts is unsure by about that much, and those from the blank were mostly more negative than the measured ones.", "threshold_shift_of_all_cells_V": {"mean": -0.705, "standard_error": 0.078, "cells": 128, "mean_from_the_stack_with_no_layer": -0.44}, "r2SCAN": {"vacuum_step_hafnia_less_silica_eV": -0.626, "slab_gap_eV": 3.341, "highest_filled_state_shares": {"Si": 0.02, "O": 0.73, "Hf": 0.02, "Pb": 0.22, "Th": 0.0}, "lowest_empty_state_shares": {"Si": 0.01, "O": 0.39, "Hf": 0.05, "Pb": 0.54, "Th": 0.01}, "threshold_shift_V": -0.902, "largest_force_left_eV_per_angstrom": 0.066, "dopants": {"Pb": {"effective_coordination_number": 3.23, "oxygen_bond_angstrom": 2.34, "share_of_its_oxygens_on_Si": 0.61, "share_of_its_oxygens_on_Hf": 0.44}, "Th": {"effective_coordination_number": 6.26, "oxygen_bond_angstrom": 2.379, "share_of_its_oxygens_on_Si": 0.25, "share_of_its_oxygens_on_Hf": 0.75}}, "Si_O_Si_bridges": 41, "oxygens_on_one_Si": 14, "O_O_bonds": 0}, "structure_from_the_learned_potentials": {"cell_angstrom": [10.5, 10.5, 30.0], "elements": "Si O O O O O O O O O Si O Si O O Si Si Si O O O O Si O O O O O Si O O Si O O O Si Si O O O O O O O O Si O Si O O Si Si Si O Si Si Si Si O O Si O O Si O O O Si O O Si O O O Hf Hf Hf O O Hf Hf O O O O Hf O O O Hf O O Hf O O O Hf O O Hf Hf Hf O Hf O O O O Hf O Hf O O O Hf Hf O O O O Hf O Hf O Hf O O O O Hf O O O O O O O Hf O O O O Hf Hf O O Pb O O O Pb O Th O Th Pb Pb O O O Pb Pb", "tags": "101111111000101100001001001001001111110001001000101111111000110011000111211211111111222211121212121221211221222221112122212122121222112111211222111111111111111111", "positions_angstrom": [[6.609, 4.304, 11.819], [1.604, 3.578, 8.75], [9.028, 1.661, 9.668], [10.248, 3.537, 10.818], [7.504, 5.604, 12.189], [8.132, 9.764, 10.025], [6.94, 0.154, 12.361], [5.669, 4.69, 10.536], [5.672, 9.261, 10.546], [5.848, 6.997, 9.112], [1.526, 3.075, 7.217], [8.261, 9.441, 5.485], [9.091, 2.418, 11.083], [1.726, 1.472, 7.151], [8.066, 3.673, 16.18], [0.07, 9.311, 19.656], [8.939, 3.014, 6.132], [4.393, 4.19, 7.159], [9.164, 0.213, 7.608], [5.529, 4.785, 6.1], [4.157, 0.979, 10.645], [5.599, 0.946, 6.314], [9.341, 0.075, 5.991], [5.97, 1.917, 14.891], [7.541, 5.536, 7.67], [2.897, 3.779, 6.553], [5.697, 3.873, 13.085], [0.413, 10.182, 5.729], [8.28, 0.438, 8.929], [9.898, 6.703, 12.021], [4.138, 5.215, 8.391], [7.196, 8.347, 6.118], [1.37, 5.447, 10.63], [7.708, 8.166, 11.979], [1.738, 0.788, 9.815], [2.614, 1.379, 11.06], [1.518, 9.699, 9.559], [9.544, 1.468, 12.305], [1.435, 9.415, 7.969], [3.192, 10.084, 6.081], [8.231, 4.339, 5.428], [2.174, 0.628, 12.425], [5.116, 2.912, 7.854], [6.744, 0.899, 8.644], [8.365, 6.682, 9.874], [7.1, 5.345, 6.11], [7.702, 2.66, 7.155], [7.386, 6.855, 8.614], [3.074, 9.088, 10.214], [7.171, 6.848, 5.43], [1.239, 3.885, 10.282], [4.866, 5.85, 9.719], [5.093, 3.25, 14.477], [7.659, 3.121, 11.438], [4.48, 10.074, 9.904], [8.385, 6.772, 11.497], [7.111, 9.516, 11.284], [1.708, 10.411, 6.713], [7.702, 8.119, 7.647], [9.097, 1.572, 5.34], [3.327, 7.929, 11.587], [1.805, 7.603, 12.006], [4.488, 10.1, 8.31], [6.295, 1.896, 7.452], [0.342, 9.15, 10.426], [2.34, 2.978, 11.124], [5.653, 8.899, 6.135], [4.717, 10.113, 6.701], [10.487, 3.394, 6.642], [1.324, 5.381, 13.32], [0.955, 6.201, 12.036], [3.949, 6.657, 10.79], [4.698, 5.967, 24.66], [3.493, 2.966, 14.466], [7.683, 7.592, 20.539], [6.137, 9.47, 23.133], [9.9, 3.528, 16.814], [1.06, 6.06, 20.998], [3.657, 3.404, 19.451], [7.731, 4.15, 20.473], [2.966, 1.606, 18.96], [1.902, 10.148, 15.744], [4.128, 7.948, 19.566], [3.639, 5.843, 20.665], [2.257, 5.969, 24.609], [0.887, 2.469, 23.128], [9.949, 9.469, 24.66], [5.022, 0.72, 22.842], [6.559, 7.594, 18.855], [10.263, 1.874, 19.421], [1.035, 9.214, 20.995], [10.271, 7.719, 22.845], [5.12, 6.066, 19.251], [5.024, 7.718, 22.846], [6.585, 0.65, 18.72], [10.273, 4.22, 22.844], [0.237, 0.387, 16.593], [2.257, 2.469, 24.601], [6.401, 5.974, 21.007], [8.803, 4.217, 24.237], [6.14, 2.469, 23.138], [2.273, 4.355, 20.494], [9.949, 5.968, 24.66], [5.285, 9.489, 18.821], [3.864, 0.059, 19.682], [5.023, 4.218, 22.846], [2.298, 0.716, 22.646], [9.659, 6.102, 17.22], [0.888, 5.97, 23.134], [2.257, 9.472, 24.606], [3.55, 4.216, 24.234], [7.508, 2.471, 24.616], [7.551, 4.214, 22.653], [9.394, 0.036, 20.13], [2.436, 7.619, 20.56], [10.362, 6.079, 19.048], [7.55, 0.724, 22.653], [6.51, 4.384, 18.854], [7.55, 7.718, 22.652], [4.698, 9.468, 24.657], [3.551, 0.717, 24.232], [1.58, 5.025, 18.702], [6.137, 5.967, 23.136], [8.848, 5.878, 20.464], [3.552, 7.717, 24.235], [7.507, 9.472, 24.606], [10.298, 1.936, 15.444], [2.3, 4.22, 22.647], [6.619, 9.433, 20.896], [8.802, 7.718, 24.236], [9.951, 2.467, 24.657], [10.271, 0.718, 22.842], [1.049, 4.285, 15.885], [4.053, 8.663, 12.764], [4.698, 2.466, 24.66], [1.365, 2.46, 20.628], [8.826, 2.428, 20.719], [7.47, 0.835, 20.554], [7.508, 5.97, 24.608], [6.377, 2.499, 21.012], [4.579, 9.253, 17.042], [2.3, 7.718, 22.651], [0.888, 9.469, 23.132], [8.803, 0.718, 24.236], [9.386, 8.134, 19.487], [9.191, 1.68, 17.721], [3.744, 0.027, 14.219], [9.638, 3.962, 18.9], [1.316, 2.276, 17.844], [5.25, 4.152, 15.84], [2.684, 8.158, 16.742], [9.521, 9.397, 16.262], [3.003, 4.09, 16.846], [0.777, 10.46, 18.646], [6.469, 2.639, 17.218], [8.314, 7.563, 16.326], [0.187, 9.82, 12.511], [4.132, 2.025, 17.395], [1.209, 7.886, 18.933], [4.086, 5.872, 17.615], [7.996, 0.984, 14.094], [1.207, 3.195, 13.748]]}, "structure_after_r2SCAN": {"cell_angstrom": [10.5, 10.5, 30.0], "elements": "Si O O O O O O O O O Si O Si O O Si Si Si O O O O Si O O O O O Si O O Si O O O Si Si O O O O O O O O Si O Si O O Si Si Si O Si Si Si Si O O Si O O Si O O O Si O O Si O O O Hf Hf Hf O O Hf Hf O O O O Hf O O O Hf O O Hf O O O Hf O O Hf Hf Hf O Hf O O O O Hf O Hf O O O Hf Hf O O O O Hf O Hf O Hf O O O O Hf O O O O O O O Hf O O O O Hf Hf O O Pb O O O Pb O Th O Th Pb Pb O O O Pb Pb", "tags": "101111111000101100001001001001001111110001001000101111111000110011000111211211111111222211121212121221211221222221112122212122121222112111211222111111111111111111", "positions_angstrom": [[6.676, 4.298, 11.758], [1.604, 3.578, 8.75], [9.056, 1.644, 9.659], [10.343, 3.455, 10.86], [7.531, 5.615, 12.153], [8.145, 9.736, 9.984], [6.96, 0.174, 12.301], [5.715, 4.679, 10.491], [5.7, 9.222, 10.527], [5.848, 6.997, 9.112], [1.526, 3.075, 7.217], [8.261, 9.441, 5.485], [9.142, 2.379, 11.086], [1.726, 1.472, 7.151], [8.303, 3.331, 15.993], [0.422, 9.028, 19.48], [8.939, 3.014, 6.132], [4.393, 4.19, 7.159], [9.164, 0.213, 7.608], [5.529, 4.785, 6.1], [4.233, 0.964, 10.626], [5.599, 0.946, 6.314], [9.341, 0.075, 5.991], [6.152, 1.764, 14.708], [7.541, 5.536, 7.67], [2.897, 3.779, 6.553], [5.782, 3.839, 13.016], [0.413, 10.182, 5.729], [8.28, 0.438, 8.929], [9.922, 6.725, 11.992], [4.138, 5.215, 8.391], [7.196, 8.347, 6.118], [1.376, 5.438, 10.607], [7.737, 8.178, 11.972], [1.816, 0.79, 9.793], [2.7, 1.377, 11.036], [1.544, 9.708, 9.56], [9.546, 1.412, 12.308], [1.435, 9.415, 7.969], [3.192, 10.084, 6.081], [8.231, 4.339, 5.428], [2.273, 0.62, 12.398], [5.116, 2.912, 7.854], [6.744, 0.899, 8.644], [8.382, 6.691, 9.858], [7.1, 5.345, 6.11], [7.702, 2.66, 7.155], [7.386, 6.855, 8.614], [3.101, 9.07, 10.213], [7.171, 6.848, 5.43], [1.296, 3.866, 10.291], [4.882, 5.835, 9.708], [5.267, 3.109, 14.376], [7.736, 3.146, 11.364], [4.511, 10.045, 9.901], [8.409, 6.791, 11.479], [7.137, 9.512, 11.254], [1.708, 10.411, 6.713], [7.702, 8.119, 7.647], [9.097, 1.572, 5.34], [3.353, 7.893, 11.567], [1.829, 7.586, 11.996], [4.488, 10.1, 8.31], [6.295, 1.896, 7.452], [0.375, 9.19, 10.448], [2.459, 2.984, 11.07], [5.653, 8.899, 6.135], [4.717, 10.113, 6.701], [10.487, 3.394, 6.642], [1.293, 5.352, 13.292], [0.964, 6.188, 12.014], [3.939, 6.611, 10.769], [5.05, 5.653, 24.47], [3.667, 2.82, 14.371], [8.019, 7.295, 20.353], [6.489, 9.156, 22.944], [10.114, 3.233, 16.663], [1.399, 5.75, 20.813], [3.941, 3.085, 19.202], [8.061, 3.85, 20.286], [3.241, 1.262, 18.75], [2.178, 9.889, 15.59], [4.519, 7.672, 19.478], [3.972, 5.523, 20.45], [2.608, 5.655, 24.419], [1.238, 2.156, 22.938], [10.301, 9.155, 24.47], [5.374, 0.406, 22.652], [6.92, 7.301, 18.638], [10.585, 1.596, 19.263], [1.384, 8.903, 20.811], [10.623, 7.406, 22.656], [5.455, 5.783, 19.059], [5.375, 7.404, 22.657], [6.917, 0.336, 18.528], [10.624, 3.906, 22.654], [0.52, 0.12, 16.439], [2.608, 2.156, 24.412], [6.735, 5.683, 20.814], [9.154, 3.904, 24.047], [6.492, 2.155, 22.949], [2.613, 4.044, 20.318], [10.301, 5.655, 24.47], [5.618, 9.188, 18.638], [4.209, -0.225, 19.484], [5.374, 3.904, 22.656], [2.65, 0.403, 22.457], [9.907, 5.813, 17.084], [1.24, 5.656, 22.944], [2.608, 9.159, 24.417], [3.902, 3.903, 24.044], [7.859, 2.158, 24.426], [7.902, 3.901, 22.463], [9.748, -0.258, 19.962], [2.782, 7.309, 20.379], [10.675, 5.796, 18.877], [7.902, 0.411, 22.463], [6.803, 4.087, 18.678], [7.901, 7.405, 22.462], [5.049, 9.154, 24.468], [3.902, 0.404, 24.042], [1.866, 4.699, 18.541], [6.488, 5.654, 22.946], [9.173, 5.582, 20.283], [3.903, 7.404, 24.046], [7.859, 9.159, 24.417], [10.553, 1.645, 15.262], [2.652, 3.907, 22.458], [6.959, 9.128, 20.706], [9.154, 7.405, 24.046], [10.302, 2.154, 24.467], [10.623, 0.405, 22.652], [1.25, 4.053, 15.768], [4.119, 8.586, 12.739], [5.05, 2.153, 24.471], [1.693, 2.155, 20.456], [9.149, 2.129, 20.557], [7.81, 0.524, 20.368], [7.859, 5.656, 24.419], [6.708, 2.184, 20.808], [4.853, 8.953, 16.878], [2.652, 7.405, 22.462], [1.239, 9.155, 22.942], [9.155, 0.405, 24.047], [9.743, 7.845, 19.325], [9.502, 1.378, 17.579], [3.946, -0.052, 14.202], [9.916, 3.671, 18.74], [1.593, 1.986, 17.651], [5.467, 3.935, 15.771], [2.998, 7.814, 16.526], [9.831, 9.103, 16.177], [3.213, 3.826, 16.742], [1.142, 10.183, 18.485], [6.675, 2.353, 17.08], [8.567, 7.308, 16.24], [0.351, 9.798, 12.566], [4.382, 1.686, 17.167], [1.575, 7.584, 18.735], [4.321, 5.657, 17.484], [8.134, 0.739, 14.064], [1.329, 3.123, 13.657]]}, "run_times": ["melt and quench of 2 cells with the learned potential PET-MAD, 64 runs (162 atoms): 2,107 to 6,017 s each on 4 vCPUs (AMD EPYC, Intel Xeon).", "r²SCAN relaxation, 128 runs (162 atoms): 150 to 1,161 s each on 16 vCPUs (AMD EPYC, Intel Xeon).", "HSE06 single point, 4 runs (162 atoms): 513 to 1,019 s each on 16 vCPUs (AMD EPYC, Intel Xeon)."]}